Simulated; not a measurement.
{"material": "amorphous Ni₅₅Hf₂₅Zr₂₀", "nominal_atomic_percent": {"Hf": 25.0, "Ni": 55.0, "Zr": 20.0}, "how_its_cells_were_made": "The learned potential PET-MAD-S 1.6 cooled 6 melts of about 100 atoms (starting temperature 2100 to 2400 K) at 17 to 19 K/ps, with its pressure corrected to DFT's, to 45% of their starting temperature, and then to 300 K in a few ps. VASP, in r²SCAN at one k-point, without spin, then relaxed each glass's atoms and volume at 0 K. So fast a quench leaves more disorder than a real glass has, and the composition may really crystallise or unmix.", "cell": "Number 6 of 6. One cell's values scatter about the glass's.", "atoms_in_the_cell": {"Hf": 25, "Ni": 55, "Zr": 20}, "structure": {"method": "A learned potential's quench, relaxed in r²SCAN by VASP.", "cubic_cell_side_angstrom": 11.586, "positions_angstrom": {"Hf": [[6.49, 5.0, 2.83], [0.24, 9.39, 5.66], [1.23, 5.73, 11.19], [4.95, 7.99, 5.7], [3.22, 8.04, 10.46], [10.05, 8.15, 8.13], [10.83, 1.19, 9.38], [0.63, 3.34, 1.95], [2.1, 8.3, 3.43], [1.78, 5.18, 4.47], [11.32, 0.1, 0.83], [1.98, 11.11, 10.25], [0.62, 3.78, 8.8], [6.77, 11.5, 9.97], [9.21, 10.42, 3.88], [9.59, 5.65, 6.24], [7.64, 0.48, 1.41], [4.71, 10.46, 0.82], [5.63, 4.76, 9.51], [6.75, 8.72, 8.37], [0.6, 8.63, 0.49], [1.22, 6.59, 7.78], [7.24, 7.95, 3.85], [5.53, 7.39, 1.13], [3.37, 2.56, 9.06]], "Ni": [[6.71, 5.09, 0.32], [5.93, 2.24, 9.06], [9.54, 8.32, 5.37], [10.9, 10.24, 10.26], [4.6, 8.93, 3.04], [2.54, 7.45, 5.83], [8.3, 0.81, 5.29], [4.12, 5.59, 11.34], [4.65, 4.25, 4.51], [2.69, 3.6, 11.29], [8.35, 1.63, 8.31], [4.65, 9.91, 9.59], [8.09, 7.01, 1.6], [4.38, 6.52, 3.7], [2.93, 5.18, 9.22], [0.09, 6.87, 5.4], [7.64, 2.96, 1.8], [8.67, 9.61, 9.73], [9.63, 3.96, 8.55], [0.8, 8.45, 9.51], [8.24, 5.9, 8.33], [3.93, 0.26, 8.26], [10.85, 0.32, 5.45], [8.45, 3.72, 4.56], [4.01, 7.41, 8.12], [4.64, 2.56, 6.7], [10.73, 6.0, 9.36], [0.16, 10.44, 8.05], [6.57, 5.7, 5.27], [8.65, 5.92, 3.85], [3.59, 11.3, 3.14], [2.23, 3.35, 6.71], [10.46, 6.76, 0.29], [5.24, 1.34, 2.26], [6.66, 9.16, 11.13], [6.97, 9.6, 1.99], [7.74, 7.44, 6.47], [6.07, 6.29, 7.6], [2.18, 10.27, 1.38], [10.71, 4.08, 10.92], [3.91, 0.34, 5.77], [0.24, 4.51, 6.36], [9.1, 0.2, 10.86], [11.43, 9.82, 2.67], [10.85, 4.59, 3.96], [0.65, 2.59, 4.74], [5.11, 10.07, 7.02], [4.37, 0.67, 10.6], [9.94, 2.21, 0.69], [0.77, 2.16, 11.07], [0.8, 5.98, 2.11], [3.05, 9.88, 5.11], [7.46, 9.76, 5.89], [5.6, 7.21, 10.07], [2.89, 7.32, 1.3]], "Zr": [[8.26, 6.73, 10.58], [9.48, 4.76, 1.6], [6.42, 2.29, 4.25], [9.9, 1.93, 3.35], [7.12, 3.74, 6.99], [2.66, 9.57, 7.62], [3.42, 4.7, 1.97], [9.13, 9.35, 0.68], [10.51, 7.46, 3.09], [1.2, 0.08, 3.76], [6.3, 0.62, 6.96], [3.22, 2.27, 4.27], [10.12, 2.53, 6.46], [1.53, 0.93, 6.95], [5.39, 2.78, 0.22], [3.99, 5.16, 6.74], [9.22, 10.92, 7.39], [8.22, 3.04, 10.51], [2.77, 1.33, 1.1], [5.86, 10.82, 4.14]]}}, "density": {"method": "The volume that VASP's r²SCAN gave after the learned potential's quench.", "known_error": "Against 31 measured amorphous metals it was 3% high on average, and its root-mean-square error in a change was 9%.", "g_per_cm3": 10.2}, "resistivity": {"method": "Calculated by the Kubo–Greenwood formula, in r²SCAN without spin, by our plane-wave PAW DFT code, at 500 eV on a shifted 3×3×3 mesh. The formula's delta function is broadened to a half-width of 0.1 eV at 1/e of its height. The conductivity is averaged over the axes. The structure is VASP's relaxed one, with no thermal motion, so the temperature enters only by the Fermi function. Spin–orbit coupling, localisation beyond the cell, and a real sample's impurities, voids and surfaces are left out.", "known_error": "It narrowly missed our bar on 93 measured amorphous metals with under 40% of Mn, Fe and Co. It was about 10% low on average, and the root-mean-square error of the logarithm was 26% (32% among films), against 53% for one constant. By a split made afterwards, the 71 that are based on transition metals give 21% against 28%, with 83% of clearly different pairs in the right order, where our bar is 85%. All ten that measure over 300 µΩ cm came out at 0.4 to 0.7 of that. Only one of the 93 held nitrogen, and none was a boride or phosphide of an early transition metal.", "at_300_k_microohm_cm": 171.0, "at_other_broadenings_microohm_cm": {"0.05 eV": 180.0, "0.2 eV": 169.0, "0.4 eV": 169.0}, "notes_on_the_results": {"cautions": ["Among the checked alloys that were calculated at 100 to 200 µΩ cm, one constant did as well as this method (22%), so a small difference from another such alloy may not be real."]}}, "density_of_states": {"method": "Our sums over the same levels, in r²SCAN without spin, by our plane-wave PAW DFT code, each broadened by exp(−x²/s²) with s = 0.15 eV, and counting both spins.", "known_error": "It wasn't checked against measurements. A measured Sommerfeld coefficient is larger than the bare one, by the electrons' coupling to vibrations and spins.", "at_the_fermi_level_per_ev_and_atom": 0.75}, "run_times": ["r²SCAN ground state and Kubo–Greenwood sums in our DFT code (100 atoms): 407 s on 16 vCPUs (AMD EPYC)."]}